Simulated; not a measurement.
{"formula": "Sr3ZnIrO6", "space_group": "C2/c", "property": "refractive index and optical absorption", "method": {"name": "r²SCAN by independent particles, moved to HSE06's gap, without excitons, local fields, phonons or spin–orbit coupling", "program": "The DFT code (and the DFT code for the ground state's spin–orbit coupling)", "known_error": "We have no test on magnets, and in our tests on 54 other crystals with direct gaps over 1.2 eV, it missed the refractive index measured below the gap by 3% on average."}, "notes": ["Spin–orbit coupling, which is left out, may change the gap and this spectrum.", "The onsets share the error of HSE06's gap. In our one test on a magnet of a 4d or 5d metal HSE06's gap was about 2 eV wider than the measured one, and in 44 magnetic insulators of 3d metals it missed by 0.7 eV on average.", "Coordinates of k are in the reciprocal axes of the conventional cell.", "The remaining notes are on the crystal's structure and ground state.", "The ground state's two gaps alone don't show whether spin–orbit coupling has inverted the bands.", "The magnetic orders were compared without spin–orbit coupling, which is strong on Ir, and can change which is lowest.", "r²SCAN can choose the wrong magnetic order, or give one to a crystal that really has none."], "caution": "Some of these results are doubtful; see the notes after them.", "structure": {"cell": {"a": 9.487, "b": 9.603, "c": 6.589, "beta": 92.93}, "sites": [["Sr", "4e", 0, 0.1136, 0.25], ["Sr", "8f", 0.1803, 0.4316, 0.3852], ["Zn", "4e", 0, 0.7466, 0.25], ["Ir", "4c", 0.25, 0.25, 0], ["O", "8f", 0.0562, 0.3446, 0.0266], ["O", "8f", 0.1287, 0.0898, 0.9029], ["O", "8f", 0.2342, 0.3196, 0.7149]], "relaxed_in": "r²SCAN", "starting_structure": "a calculated one from the Materials Project"}, "values": {"refractive_index_at_long_wavelengths": 2.32, "electronic_permittivity": 5.41, "refractive_index_at_589_nm": 1.38, "refractive_index_at_589_nm_by_polarisation": {"at 42° from a": 1.2, "along b": 1.48, "at 39° from c": 1.46}, "birefringence_at_long_wavelengths": 0.448, "birefringence_at_589_nm": 0.282, "abbe_number": null, "onset_of_direct_absorption_at_1_per_μm_eV": 1.55, "onset_above_band_gap_eV": 0.13, "onset_of_direct_absorption_at_10_per_μm_eV": 1.7, "direct_absorption_at_589_nm_per_μm": 30, "efficiency_of_an_ideal_solar_cell_0.5_μm_thick_by_direct_absorption_percent": 23.3}, "ground_state": {"method": "r²SCAN", "program": "The DFT code, and the DFT code for spin–orbit coupling, in r²SCAN's locally collinear form", "energy_above_hull_meV_per_atom": 0, "magnetic_order": "ferromagnetic"}, "notes_on_the_results": {"notes": ["Every transition is moved up by 1.22 eV, which makes the least direct gap 1.41 eV, as in HSE06. That is also its band gap.", "The transition across r²SCAN's least direct gap, at the zone-boundary point k = (0, 1, 0), is forbidden or nearly so: its Kane energy 2|p|²/m is under 0.01 eV. No transition at that point up to 3.0 eV higher has a mean Kane energy of 1 eV.", "The polarisations' onsets lie close together: their spread, from where one reaches 1 per μm to where all do, is 0.04 eV.", "Up to 8 eV, the mean ε₂, smoothed, has peaks of 8.1 at 1.9 eV, 1.5 at 3.7 eV and 1.2 at 4.4 eV.", "Light of 589 nm lies above the direct gap, so the index there is the real part of a complex one, which we haven't tested and which can change fast with the wavelength. The mean index doesn't rise from 656 nm to 486, where it is 3.15 and 1.69, so it has no Abbe number.", "The mean indices, the absorption, its onsets and the efficiency are from n and k averaged over the three principal polarisations, whose permittivities are the eigenvalues of the complex tensor. The electronic permittivity is the mean of those eigenvalues in the static limit, and so needn't be the mean index squared. At 589 nm the three polarisations have indices of 1.20, 1.46 and 1.48, and coefficients 4πk/λ of 66, 7.1 and 18 per μm. Where the polarisations differ much, a real film or powder can be far from their mean, depending on its grains' size and orientation. For the first polarisation, ε₁ is negative, and a flat face would reflect 67% of the light, so the coefficient says how fast light dies away inside the crystal, and not how much of a beam is absorbed. Strong transitions at lower photon energies push at least one polarisation's ε₁ near or below zero there. Local fields and those transitions' lifetimes would move and weaken that resonance, so the values at this wavelength are only rough.", "Sunlight (AM1.5G) offers 32.3 mA/cm² above the band gap of 1.41 eV, of which a film 500 nm thick on a mirror, with no reflection at its front, absorbs 22.9. With only the radiative loss of a perfect absorber with that gap, a film's efficiency would be 23.3%. That is as uncertain as the absorption near the edge.", "The shift exceeds the gap that it corrects, so the strength of the absorption near the edge is uncertain. Where that absorption is strong, the index is uncertain too, even at long wavelengths. In a magnet one shift for all transitions is crude, and those within an ion's own shell, which colour many such crystals, are missing. If p, d or f levels of Ir form a band edge, spin–orbit coupling mixes them, which can brighten a weak or forbidden transition, though not one that parity forbids.", "HSE06 can hold up moments and open a false gap in a compound of a 4d or 5d metal that is really a metal, as many ruthenates and molybdates are.", "The remaining notes are on the crystal's structure and ground state.", "The crystal's relaxation began in space group R-3c with 22 atoms in the primitive cell, and didn't keep that symmetry.", "Without a U, the gap in r²SCAN of a compound with moments on an open d shell can be several times too narrow.", "Spin–orbit coupling takes the ground state's largest spin moment from 0.46 to 0.22 μB.", "The two runs' gaps are 0.33 eV with the coupling and 0.17 eV without it. The gap with the coupling is given as it stands, so its difference from the ground state's own gap includes the change of PAW data. With the coupling, single spins ended up to 78° from their starting order and axis, so its changes include that.", "With spin–orbit coupling, Ir's spin density can point many ways within each atom, and r²SCAN has no unique form for that. The run with it takes the locally collinear form, which follows the spin's direction at each point. The gap and Ir's spin can depend strongly on that choice, and on the code. The projected form, which is the DFT code's default and takes only the spin along one axis, tends to give narrower gaps, and the multicollinear form wider ones. None is known to be the most accurate."]}, "run_times": {"this_property": ["HSE06 single point with band energies (22 atoms, 30 k-points, bands at 2 k-points, spin-polarised): 5.0 min on 16 vCPUs (Intel Xeon).", "r²SCAN single point with independent-particle optics, 2 runs (22 atoms, 128 k-points, spin-polarised): 33 s (1 k-point for the optics, 66 empty bands) and 7.9 min (105 empty bands) on 16 vCPUs (AMD EPYC).", "Together these used 3.6 vCPU-hours."]}}